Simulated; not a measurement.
{"formula": "RbAg7Br12", "space_group": "Im-3", "property": "electric field gradients and quadrupole couplings", "method": {"name": "r²SCAN+rVV10", "program": "dft", "known_error": "In our tests on 74 crystals, none a known magnet or with a U, 83 quadrupole couplings lay typically 10% from the measured ones, but small ones can be far off, and in four salts with nearly degenerate d orbitals Fe's Mössbauer splittings were mostly 1.6 to 3 times too large."}, "notes": ["The gradients are for atoms at rest. Vzz is the tensor's principal value of largest size. A coupling is the size of eQVzz/h, for the isotope's tabulated quadrupole moment Q (Stone, IAEA, INDC(NDS)-0833, 2021). A site's number counts its element's sites in the structure's order.", "The remaining notes are on the crystal's structure and ground state.", "Without a U, r²SCAN+rVV10 can turn an insulating oxide or halide with moments into a metal.", "r²SCAN+rVV10 can give a metal moments that are too large, or that the real one lacks, and can choose the wrong order."], "caution": "Some of these results are doubtful; see the notes after them.", "structure": {"cell": {"a": 10.233}, "sites": [["Rb", "2a", 0, 0, 0], ["Ag", "6b", 0, 0.5, 0.5], ["Ag", "8c", 0.25, 0.25, 0.25], ["Br", "24g", 0, 0.1804, 0.3124]], "relaxed_in": "r²SCAN+rVV10", "starting_structure": "a calculated one from the Alexandria database"}, "values": {"sites": {"Rb": {"Vzz_1e21_V_per_m2": 0.0}, "Ag1": {"Vzz_1e21_V_per_m2": 8.71, "asymmetry": 0.08}, "Ag2": {"Vzz_1e21_V_per_m2": null}, "Br": {"Vzz_1e21_V_per_m2": -28.9, "asymmetry": 0.28, "Vzz_axis": "along ⟨110⟩", "isotope": "79Br", "quadrupole_coupling_size_MHz": 216, "highest_NQR_line_MHz": 109}}}, "ground_state": {"method": "r²SCAN+rVV10", "program": "dft", "energy_above_hull_meV_per_atom": 13, "magnetic_order": "ferromagnetic", "kind_of_order_is_decided_in_this_method": false}, "notes_on_the_results": {"notes": ["The run for the nuclei lost most of the crystal's weak moments, so its values aren't those of the magnetic state.", "In 10²¹ V/m², Vzz comes out as +0.23 (asymmetry 0.00) at Ag2. That isn't given as a value, since it changes much with the k-points.", "By Löwdin's projections, Br's p orbital along the axis of Vzz holds 1.97 electrons, and the two across it 1.75 each on average. These counts move charge from anions to cations, so they compare only between sites with like neighbours, and to about 0.03 electron. In our tests such counts followed large changes of a gradient, but not always those of about 10%.", "At Ag1, a coarser mesh of k-points may change the gradient by up to a quarter, or by 0.04 × 10²¹ V/m² where it is small.", "The remaining notes are on the crystal's structure and ground state.", "The magnetic order is undecided, since the lowest states are too close to rank with confidence."]}, "run_times": {"this_property": ["r²SCAN+rVV10 single point with electric field gradients, 2 runs (20 atoms, spin-polarised): 59 s (6×6×6 k-mesh) and 2.3 min (7×7×7 k-mesh) on 16 vCPUs (Intel Xeon).", "r²SCAN+rVV10 single point (20 atoms, 6×6×6 k-mesh, spin-polarised): 64 s on 16 vCPUs (Intel Xeon).", "Together these used 70 vCPU-minutes."]}}